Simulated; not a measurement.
{"formula": "Ti2AuIn", "space_group": "P4/mmm", "property": "magnetic ground state among collinear orders", "method": {"name": "r²SCAN", "program": "dft", "known_error": "On metals with no moment on V to Ni or in an f shell in our tests, it told rightly whether a magnet has a net moment or is an antiferromagnet in 4 of 7, gave moments to 7 of 18 that have no magnetic order, and made weak magnets' moments several times too large. Its competing phases and elements may have used any of our builds. Put on one zero, their energies agreed within 0.13 meV per atom in nine of ten, but about one magnetic run in fifty ended in another state."}, "notes": ["The moments are spins alone, and a site's is that within a sphere whose radius is about 0.4 of its atom's shortest bond.", "The values with spin–orbit coupling rest on a further run, with no atom moved and the spins started along c. All the others leave it out.", "The polarisation is averaged over about 0.1 eV.", "r²SCAN can give a metal moments that are too large, or that the real one lacks, and can choose the wrong order."], "caution": "Some of these results are doubtful; see the notes after them.", "structure": {"cell": {"a": 4.09, "c": 4.278}, "sites": [["Ti", "2e", 0, 0.5, 0.5], ["Au", "1a", 0, 0, 0], ["In", "1c", 0.5, 0.5, 0]], "relaxed_in": "r²SCAN", "starting_structure": "a calculated one from the Alexandria database"}, "values": {"magnetic_order": "ferromagnetic", "kind_of_order_is_decided_in_this_method": false, "net_moment_μB_per_formula_unit": 2.21, "magnetisation_T": 0.36, "site_moments_μB": {"Ti": 0.9, "Au": 0.04}, "spin_polarisation_at_fermi_level_percent": 35, "with_spin_orbit": {"sizes_of_spin_moments_μB": {"Ti": 0.9}, "net_spin_moment_μB_per_formula_unit": 2.22}, "without_it_on_the_same_k_points": {"sizes_of_spin_moments_μB": {"Ti": 0.91}, "net_spin_moment_μB_per_formula_unit": 2.24}, "list_of_orders": [{"order": "parallel spins", "energy_meV_per_magnetic_atom": 0}, {"order": "spins opposed in none of the Ti–Ti pairs at 2.90 Å, none at 4.10 Å and all at 4.26 Å", "energy_meV_per_magnetic_atom": 0.8}, {"order": "spins opposed in 1/4 of the Ti–Ti pairs at 2.90 Å, half at 4.10 Å and all at 4.26 Å", "energy_meV_per_magnetic_atom": 13.1}, {"order": "spins opposed in half of the Ti–Ti pairs at 2.90 Å, half at 4.10 Å and all at 4.26 Å", "energy_meV_per_magnetic_atom": 28}, {"order": "spins opposed in all of the Ti–Ti pairs at 2.90 Å, none at 4.10 Å and all at 4.26 Å (0.5 μB on Ti)", "energy_meV_per_magnetic_atom": 103}]}, "ground_state": {"method": "r²SCAN", "program": "dft", "energy_above_hull_meV_per_atom": 0}, "notes_on_the_results": {"notes": ["By their coarse meshes of k-points, the list's energies can be several meV off.", "The magnetic order is undecided, since the lowest states are too close to rank with confidence. One of them has opposed spins and no net moment, and the values are for another.", "This is the lowest state found from 11 collinear starts. The list's distances and energies, per Ti, are from rougher runs with fewer k-points, on the structure relaxed from parallel spins. With the two compared states relaxed and with the full k-points, the best other state lies 0.3 meV per Ti higher. The list leaves out further states, from +45 up."]}}